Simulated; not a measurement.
{"film": "amorphous Ga–Zn oxide (Ga:Zn = 1:2)", "defect": "two H in an oxygen vacancy", "method": "Plane-wave PAW DFT in our DFT code, at the one k-point (¼, ¼, ¼) and at the film's own fixed lattice. r²SCAN found the structures, with the middle of a smooth cutoff at 330 eV in the searches and then at 540 eV. HSE06, DD-PBE0 and HISS are single points at those structures, at 510 eV. DD-PBE0 has 1/ε∞ = 0.302 of exact exchange, by the film's calculated ε∞, and HISS is a double range-separated hybrid. An even number of electrons was relaxed without spin, and then tested for a lower magnetic state in r²SCAN, but in the hybrids only at saddles with a narrow gap. \"HSE06, relaxed\" is no single point, but has each structure converged again in HSE06. At each charge DFT relaxed starting structures about the site, and for a full shell that stayed there a learned potential proposed more. The lowest form at the site was taken, which needn't be the lowest in the cell. Where hops were searched, it then settled, step by step, into any lower minimum that it reaches with its electrons kept, either over less than 0.2 eV or, if that minimum is no hop away, by a way no higher than its lowest hop. Values are for the settled form unless they say otherwise. At charge 0 only forms with both H on metals were searched, and others may lie lower. At +2, which was searched less widely, the pair is H₂, or one H on metal with a hydroxyl near it. A formation energy has the Fermi level at the conduction edge, counts O from ½O₂ and H from ½H₂ at rest, and has Kumagai and Oba's correction for a charge's images. A level (q/q′) is the Fermi level at which those charges tie. Levels are counted from the same method's conduction edge in the perfect cell, with its atoms at rest, so a negative one is in the gap and a positive one in the band. A hop moves an O or H by over 1.5 Å to another site, or changes what an H is bonded to. It keeps any trapped electrons at every minimum and saddle on its way, and in r²SCAN has a barrier back of at least 0.15 eV. Its barrier is r²SCAN's highest saddle over the start, with no zero-point energy or correction for images. Where it has several, those within 0.1 eV of that one were tested too, and some lower ones, as where its prefactor is large. Its rate adds the waiting time over any of them that lengthens the wait by a quarter or more in some method. An untested one may still be the slowest. A rate is along that one way, and counts no time in any minimum but the start. A hop's end may fall further. A single hop may be undone, so these aren't the activation energies of diffusion. Rates are from harmonic transition-state theory with quantum modes and no thermal expansion, times Skodje and Truhlar's tunnelling factor for a parabolic barrier. A prefactor is one saddle's rate divided by exp(−barrier/kT), so it includes the zero-point energy, which the barrier leaves out. Every method's rate has r²SCAN's prefactor, in which any other mode within 15 cm⁻¹ of zero counts as 15. A site that has no such form, as one that traps nothing, has no value. A hop is a site's lowest of its sort in r²SCAN, even where the defect would sooner ionise. A site has no value where none of that sort was converged, and may have none where its search suggests a lower one, so those that have one needn't be typical. Nor has it one in a method in which the hop is shallow, with a filled level at its start or a counted saddle over the conduction edge or within 0.3 eV of it. Two sites of a cell that give the same values, as where they lead to one form, count once. Each quantity is over the sites that have it in all the methods shown, and a method that lacks over a fifth of its sites isn't shown. Sites are grouped by the metals about the vacant site, the hydroxyl's O or the hydride, and for a level about the O that was taken out.", "film's_making": "The film is modelled by 7 cubic, periodic and stoichiometric cells of 156 atoms, with no surface and no hydrogen of their own. A learned potential cooled each from a melt, at 30 K/ps from 1,900 to 700 K, at no pressure. Most compositions were cooled more slowly, but those like this one then tend to crystallise. 1 more of this film's cells was dropped for beginning to crystallise. r²SCAN relaxed the cells to zero pressure, though a cube keeps a shear stress of about 1 GPa, and aged them: it put a vacancy (neutral, and +2) or a proton at each O, or a hydride beside each metal atom, relaxed, undid that and relaxed again, and kept any form that was over 0.04 eV lower with no O–O or metal–metal bond. A wider search can still find lower ones. A sputtered or ALD film isn't made so, and its structure may differ.", "known_errors": {"levels": "At 34 sites r²SCAN's search was repeated with twice the effort and another seed. Of their 60 forms, 49 kept their energy within 0.05 eV. Seven came out lower, by up to 0.4 eV (about 30% of r²SCAN's gap), and four higher, by up to 0.75. Forms in five compositions were relaxed again in cells eight times as large, in r²SCAN at the lower cutoff and with no new search. Some bare vacancies then gave their electrons to the band, and fell by 0.4 to 1.5 eV (30% of r²SCAN's gap or more), so the small cell can hold forms that a film wouldn't. They were all three neutral ones whose filled level lay within 0.3 eV of the conduction edge, three of 13 from there to 0.7, and seven of nine at +1 within 0.6, but none of 13 deeper forms. With electrons kept at the defect, 39 levels moved by 0.05 eV (root mean square; 4% of that gap), and 81 formation energies by 0.06, but 20 others, in which more than five atoms move over 0.5 Å, by 0.18 (15%). At the same structures, 16 r²SCAN levels differed in VASP by 0.04 eV, and 40 formation energies by 0.07 (root mean squares; 3 and 5% of the gap). From each method's conduction edge, 29 levels lay on average 0.57 eV higher in r²SCAN than in the RPA with G₀W₀'s edge, and 0.40 higher in HSE06 (19 and 14% of G₀W₀'s gap). DD-PBE0's and HISS's differed from the RPA's by 2 and 5% of it (root mean squares), though their gaps are 17% wider.", "hops": "At 34 sites r²SCAN's search was repeated with twice the effort and another seed. Of their 50 lowest barriers, 37 stayed within 0.05 eV. The rest moved by a median of 24%, and three several-fold, mostly as the defect began in another form. At the full cutoff and with opposite finite differences, 12 hops' r²SCAN prefactors moved by 0.08 of a decade (root mean square; 20%), but the harmonic approximation itself wasn't tested. Converged again in cells eight times as large, in r²SCAN at the lower cutoff, 61 barriers moved by 0.10 eV (root mean square; 12% of their mean), and most where the defect rearranges the film widely. Nine more had saddles whose filled level lay over r²SCAN's conduction edge or within 0.3 eV of it, and at least four of those ionised. Even with their electrons kept at the defect, the nine fell by 25% on average (17% in HSE06 at those structures), and two by over 75%. At the same structures, 31 r²SCAN barriers differed in VASP by 0.05 eV (root mean square; 6%). Against the RPA at the same structures, 36 barriers of defects with H were on average 12% lower in r²SCAN, and 7 to 8% in HSE06 and DD-PBE0, while HISS's scattered by 12%. For 24 of bare vacancies, the root mean square difference was 5% in HSE06 and DD-PBE0, 10% in r²SCAN and 14% in HISS."}, "lab_check": {"levels": "We found no measured thermodynamic level or formation energy of this defect in an amorphous film, so those and their trends with composition are unchecked. HSE06's gap of amorphous InGaZnO₄ is 21% under measured ones, and DD-PBE0's and HISS's are 8 to 9% over.", "hops": "We found no measured barrier or rate that is known to be this defect's, so these values are unchecked. Models of films' anneals and transistors' drift that were built on like calculations have missed their tests against measurements."}, "density_g/cm³": 5.14, "sites": "7 in 7 cells, each chosen at random, apart from its cell's others", "mean_gap_eV": {"r²SCAN": 1.54, "HSE06": 2.76, "DD-PBE0": 3.98, "HISS": 3.67, "HSE06, relaxed": 2.79}, "sites_that_trap_no_further_electrons_in_r²SCAN,_which_alone_searched_them": 0, "other_sites_by_their_stable_charge_at_the_conduction_edge,_before_any_hop": {"r²SCAN": {"+2": 5, "0": 2}, "HSE06": {"+2": 4, "0": 3}, "DD-PBE0": {"0": 7}, "HISS": {"0": 6, "+2": 1}, "HSE06, relaxed": {"+2": 4, "0": 3}}, "the level (+2/0) from the conduction edge, in eV": {"sites": 7, "mean": {"r²SCAN": 0.2, "HSE06": -0.05, "DD-PBE0": -0.56, "HISS": -0.41, "HSE06, relaxed": -0.06}, "standard_deviation": {"r²SCAN": 0.28, "HSE06": 0.31, "DD-PBE0": 0.33, "HISS": 0.38, "HSE06, relaxed": 0.31}, "least": {"r²SCAN": -0.22, "HSE06": -0.5, "DD-PBE0": -1.08, "HISS": -1.03, "HSE06, relaxed": -0.52}, "most": {"r²SCAN": 0.55, "HSE06": 0.31, "DD-PBE0": -0.18, "HISS": 0.0, "HSE06, relaxed": 0.3}}, "the level (+2/0) from the conduction edge once each charge has made the most downhill of its lowest few hops, if any, in eV": {"sites": 7, "mean": {"r²SCAN": 0.15, "HSE06": -0.1, "DD-PBE0": -0.6, "HISS": -0.43, "HSE06, relaxed": -0.11}, "standard_deviation": {"r²SCAN": 0.25, "HSE06": 0.28, "DD-PBE0": 0.31, "HISS": 0.37, "HSE06, relaxed": 0.28}, "least": {"r²SCAN": -0.22, "HSE06": -0.5, "DD-PBE0": -1.08, "HISS": -1.03, "HSE06, relaxed": -0.52}, "most": {"r²SCAN": 0.46, "HSE06": 0.25, "DD-PBE0": -0.21, "HISS": 0.02, "HSE06, relaxed": 0.24}}, "the formation energy at charge +2, in eV": {"sites": 7, "mean": {"r²SCAN": 3.31, "HSE06": 3.73, "DD-PBE0": 4.78, "HISS": 4.66, "HSE06, relaxed": 3.75}, "standard_deviation": {"r²SCAN": 0.57, "HSE06": 0.62, "DD-PBE0": 0.66, "HISS": 0.75, "HSE06, relaxed": 0.62}, "least": {"r²SCAN": 2.65, "HSE06": 2.97, "DD-PBE0": 3.94, "HISS": 3.66, "HSE06, relaxed": 2.98}, "most": {"r²SCAN": 4.28, "HSE06": 4.75, "DD-PBE0": 5.85, "HISS": 5.85, "HSE06, relaxed": 4.77}}, "the formation energy at charge 0, in eV": {"sites": 7, "mean": {"r²SCAN": 3.7, "HSE06": 3.63, "DD-PBE0": 3.66, "HISS": 3.84, "HSE06, relaxed": 3.63}, "standard_deviation": {"r²SCAN": 0.39, "HSE06": 0.39, "DD-PBE0": 0.39, "HISS": 0.41, "HSE06, relaxed": 0.39}, "least": {"r²SCAN": 2.94, "HSE06": 2.87, "DD-PBE0": 2.91, "HISS": 3.08, "HSE06, relaxed": 2.86}, "most": {"r²SCAN": 4.15, "HSE06": 4.07, "DD-PBE0": 4.1, "HISS": 4.33, "HSE06, relaxed": 4.06}}, "the energy of filling the same site's vacancy from H₂, from charge 0 to 0, for each H and with electrons at the conduction edge, in eV": {"sites": 6, "mean": {"r²SCAN": -0.03, "HSE06": 0.01, "DD-PBE0": -0.03, "HISS": -0.08, "HSE06, relaxed": 0.01}, "standard_deviation": {"r²SCAN": 0.26, "HSE06": 0.24, "DD-PBE0": 0.25, "HISS": 0.28, "HSE06, relaxed": 0.24}, "least": {"r²SCAN": -0.44, "HSE06": -0.39, "DD-PBE0": -0.43, "HISS": -0.5, "HSE06, relaxed": -0.39}, "most": {"r²SCAN": 0.32, "HSE06": 0.33, "DD-PBE0": 0.29, "HISS": 0.26, "HSE06, relaxed": 0.33}}, "the energy of filling the same site's vacancy from H₂, from charge +2 to 0, for each H and with electrons at the conduction edge, in eV": {"sites": 6, "mean": {"r²SCAN": -0.18, "HSE06": -0.42, "DD-PBE0": -0.96, "HISS": -0.84, "HSE06, relaxed": -0.43}, "standard_deviation": {"r²SCAN": 0.31, "HSE06": 0.33, "DD-PBE0": 0.36, "HISS": 0.42, "HSE06, relaxed": 0.33}, "least": {"r²SCAN": -0.59, "HSE06": -0.85, "DD-PBE0": -1.44, "HISS": -1.42, "HSE06, relaxed": -0.86}, "most": {"r²SCAN": 0.18, "HSE06": -0.03, "DD-PBE0": -0.58, "HISS": -0.46, "HSE06, relaxed": -0.05}}, "the barrier of the lowest hop found at charge 0 (H moves among the metals), in eV": {"sites": 6, "mean": {"r²SCAN": 0.59, "HSE06": 0.63, "DD-PBE0": 0.66, "HISS": 0.71, "HSE06, relaxed": 0.63}, "standard_deviation": {"r²SCAN": 0.24, "HSE06": 0.27, "DD-PBE0": 0.33, "HISS": 0.45, "HSE06, relaxed": 0.27}, "least": {"r²SCAN": 0.23, "HSE06": 0.22, "DD-PBE0": 0.2, "HISS": 0.13, "HSE06, relaxed": 0.22}, "most": {"r²SCAN": 0.92, "HSE06": 1.0, "DD-PBE0": 1.13, "HISS": 1.38, "HSE06, relaxed": 1.0}}, "log10 of the rate per second of the lowest hop found at charge 0 (H moves among the metals), at 100 °C": {"sites": 6, "mean": {"r²SCAN": 5.6, "HSE06": 5.0, "DD-PBE0": 4.7, "HISS": 4.0, "HSE06, relaxed": 5.0}, "standard_deviation": {"r²SCAN": 2.1, "HSE06": 2.4, "DD-PBE0": 3.1, "HISS": 4.8, "HSE06, relaxed": 2.4}}, "log10 of the rate per second of the lowest hop found at charge 0 (H moves among the metals), at 250 °C": {"sites": 6, "mean": {"r²SCAN": 7.8, "HSE06": 7.4, "DD-PBE0": 7.1, "HISS": 6.7, "HSE06, relaxed": 7.4}, "standard_deviation": {"r²SCAN": 1.3, "HSE06": 1.5, "DD-PBE0": 2.0, "HISS": 3.2, "HSE06, relaxed": 1.5}}, "log10 of the rate per second of the lowest hop found at charge 0 (H moves among the metals), at 400 °C": {"sites": 6, "mean": {"r²SCAN": 9.0, "HSE06": 8.7, "DD-PBE0": 8.5, "HISS": 8.2, "HSE06, relaxed": 8.7}, "standard_deviation": {"r²SCAN": 0.9, "HSE06": 1.0, "DD-PBE0": 1.4, "HISS": 2.3, "HSE06, relaxed": 1.0}}, "the barrier of the lowest hop found at charge 0 (from two H on metals to one H on metal and a hydroxyl), in eV": {"sites": 7, "mean": {"r²SCAN": 1.45, "HSE06": 1.53, "DD-PBE0": 1.6, "HISS": 1.75, "HSE06, relaxed": 1.52}, "standard_deviation": {"r²SCAN": 0.33, "HSE06": 0.35, "DD-PBE0": 0.34, "HISS": 0.3, "HSE06, relaxed": 0.34}, "least": {"r²SCAN": 1.13, "HSE06": 1.2, "DD-PBE0": 1.3, "HISS": 1.48, "HSE06, relaxed": 1.2}, "most": {"r²SCAN": 2.05, "HSE06": 2.17, "DD-PBE0": 2.19, "HISS": 2.23, "HSE06, relaxed": 2.13}}, "log10 of the rate per second of the lowest hop found at charge 0 (from two H on metals to one H on metal and a hydroxyl), at 100 °C": {"sites": 7, "mean": {"r²SCAN": -5.2, "HSE06": -6.2, "DD-PBE0": -7.2, "HISS": -9.3, "HSE06, relaxed": -6.1}, "standard_deviation": {"r²SCAN": 4.8, "HSE06": 5.1, "DD-PBE0": 4.9, "HISS": 4.4, "HSE06, relaxed": 4.9}}, "log10 of the rate per second of the lowest hop found at charge 0 (from two H on metals to one H on metal and a hydroxyl), at 250 °C": {"sites": 7, "mean": {"r²SCAN": 0.0, "HSE06": -0.8, "DD-PBE0": -1.5, "HISS": -2.9, "HSE06, relaxed": -0.7}, "standard_deviation": {"r²SCAN": 3.5, "HSE06": 3.6, "DD-PBE0": 3.5, "HISS": 3.2, "HSE06, relaxed": 3.5}}, "log10 of the rate per second of the lowest hop found at charge 0 (from two H on metals to one H on metal and a hydroxyl), at 400 °C": {"sites": 7, "mean": {"r²SCAN": 2.9, "HSE06": 2.3, "DD-PBE0": 1.8, "HISS": 0.6, "HSE06, relaxed": 2.4}, "standard_deviation": {"r²SCAN": 2.7, "HSE06": 2.9, "DD-PBE0": 2.7, "HISS": 2.5, "HSE06, relaxed": 2.8}}, "the barrier of the lowest hop found at charge 0 (from two H on metals to H₂), in eV": {"sites": 7, "mean": {"r²SCAN": 1.4, "HSE06": 1.53, "DD-PBE0": 1.63, "HISS": 1.75, "HSE06, relaxed": 1.53}, "standard_deviation": {"r²SCAN": 0.38, "HSE06": 0.4, "DD-PBE0": 0.43, "HISS": 0.48, "HSE06, relaxed": 0.4}, "least": {"r²SCAN": 0.81, "HSE06": 0.96, "DD-PBE0": 1.04, "HISS": 1.13, "HSE06, relaxed": 0.96}, "most": {"r²SCAN": 1.88, "HSE06": 2.02, "DD-PBE0": 2.22, "HISS": 2.51, "HSE06, relaxed": 2.03}}, "log10 of the rate per second of the lowest hop found at charge 0 (from two H on metals to H₂), at 100 °C": {"sites": 7, "mean": {"r²SCAN": -4.9, "HSE06": -6.6, "DD-PBE0": -7.9, "HISS": -9.6, "HSE06, relaxed": -6.6}, "standard_deviation": {"r²SCAN": 4.4, "HSE06": 4.7, "DD-PBE0": 5.0, "HISS": 5.6, "HSE06, relaxed": 4.7}}, "log10 of the rate per second of the lowest hop found at charge 0 (from two H on metals to H₂), at 250 °C": {"sites": 7, "mean": {"r²SCAN": 0.2, "HSE06": -1.0, "DD-PBE0": -1.9, "HISS": -3.1, "HSE06, relaxed": -1.0}, "standard_deviation": {"r²SCAN": 3.0, "HSE06": 3.2, "DD-PBE0": 3.4, "HISS": 3.8, "HSE06, relaxed": 3.2}}, "log10 of the rate per second of the lowest hop found at charge 0 (from two H on metals to H₂), at 400 °C": {"sites": 7, "mean": {"r²SCAN": 3.1, "HSE06": 2.1, "DD-PBE0": 1.4, "HISS": 0.5, "HSE06, relaxed": 2.1}, "standard_deviation": {"r²SCAN": 2.3, "HSE06": 2.4, "DD-PBE0": 2.5, "HISS": 2.8, "HSE06, relaxed": 2.4}}}